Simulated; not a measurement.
{"formula": "NiGa2O4", "space_group": "P4_122", "property": "lattice thermal conductivity", "of": {"temperature_K": 600}, "method": {"name": "the phonons' Boltzmann equation with three-phonon, four-phonon and isotope scattering but none by spins, and wave-like tunnelling between branches, on forces from r²SCAN+U", "program": "The DFT code, phono3py 4.13 and FourPhonon 1.3, with our own scripts for the force constants", "known_error": "In our test of r²SCAN near 300 K on 44 crystals that are bonded in three dimensions, it lay typically 13% above single crystals' measured values and 50% above polycrystals', and one in ten was off by a factor of 2. None of those was a metal or a magnet, or held hydrogen."}, "notes": ["The crystal is taken as perfectly ordered, and any mixing of its elements on one kind of site, as in a solid solution, would usually lower the conductivity, and greatly if their masses differ widely.", "The conductivity is a mean over directions, for the perfect lattice as it is at 0 K, whether or not that survives to this temperature.", "The force constants were fitted to the forces in 26 randomly displaced supercells, with Born charges found by perturbation theory with PBEsol+U, on the crystal as relaxed in that, with a U of 6.2 eV on Ni.", "The forces are those of the antiferromagnetic state that was calculated, at 0 K. Heat that the spins carry is left out, and so is their scattering of phonons. That scattering would lower the lattice's part, above all where the spins are disordered. In our test at 300 K, MnF₂, MnO and MnTe, and NiO and Fe₂O₃ with a U, came out at 0.7 to 1.4 times their measured conductivities, but Cr₂O₃ at 3.4 times.", "The strongest bonds set the cubic forces' share, which says little of a loosely held atom.", "The carriers' medians are weighted by the heat that each mode carries, and that of the free path needn't be the product of the other two. These medians follow whichever modes still carry the heat, so more scattering can raise them.", "Branches are counted from the lowest at each wavevector.", "The phonons' mesh has 245 wavevectors, and a listed mode's share of the heat is that of all its equivalent wavevectors together. The modes nearest Γ also stand for the longer waves that the mesh misses, so their shares, and those of the lowest frequencies, depend on the mesh.", "Tunnelling between branches is in the conductivity, and is left out of the shares of the heat and of the medians.", "The grains' walls are taken to scatter every phonon. The values by axis within one grain have the bulk crystal's tunnelling.", "An element's sites are numbered in the order in which the structure lists them.", "The heat capacity and the diffusivity too are the vibrations' alone.", "Wavevectors q are in the reciprocal axes of the conventional cell.", "The remaining notes are on the crystal's structure and ground state.", "In our tests on oxides of divalent Mn or Ni, the gap in r²SCAN with a U was mostly too narrow, by up to 1.8 eV.", "r²SCAN+U can choose the wrong magnetic order, or give one to a crystal that really has none."], "structure": {"cell": {"a": 5.85, "c": 8.252}, "sites": [["Ni", "4a", 0, 0.2445, 0], ["Ga", "4b", 0.5, 0.242, 0], ["Ga", "4c", 0.2536, 0.2536, 0.375], ["O", "8d", 0.0104, 0.2589, 0.7503], ["O", "8d", 0.259, 0.4862, 0.9901]], "relaxed_in": "r²SCAN+U (U = 2.4 eV on Ni)", "starting_structure": "a calculated one from the Open Quantum Materials Database"}, "values": {"conductivity_W_per_m_K": 16, "conductivity_by_axis_W_per_m_K": {"a": 15, "b": 15, "c": 16}, "isotopically_pure_conductivity_W_per_m_K": 16, "conductivity_in_100_nm_grains_W_per_m_K": 7.7, "conductivity_by_axis_within_one_100_nm_grain_W_per_m_K": {"a": 7.6, "b": 7.6, "c": 7.9}, "frequency_below_which_heat_is_carried_in_100_nm_grains_cm-1": {"50%": 99, "90%": 228}, "percent_of_heat_by_the_lowest_three_branches_in_100_nm_grains": 65, "lattice_thermal_diffusivity_mm2_per_s": 4.1, "isochoric_heat_capacity_MJ_per_m3_K": 3.79, "heat_carriers": {"median_free_path_nm": 120, "median_speed_km_per_s": 4.1, "median_lifetime_ps": 21, "percent_of_heat_capacity_that_carries_half_the_heat": 0.35}, "frequency_below_which_heat_is_carried_cm-1": {"50%": 69, "90%": 152}, "percent_of_heat_by_frequency_cm-1": {"0 to 50": 31, "50 to 75": 23, "75 to 100": 19, "100 to 125": 10, "125 to 150": 7, "150 to 175": 2, "175 to 200": 1, "200 to 225": 1, "225 to 250": 1, "over 250": 4}, "percent_of_heat_by_branch": {"1": 21, "2": 37, "3": 23, "4": 3, "5": 4, "6": 1, "7 to 84": 11}, "modes_that_carry_the_most_heat": [{"branch": 2, "at": "q = (1/7, 0, 0)", "equivalent_wavevectors": 4, "frequency_cm-1": 35, "speed_km_per_s": 4.3, "lifetime_ps": 150, "percent_of_heat": 8.3}, {"branch": 3, "at": "q = (1/7, 0, 0)", "equivalent_wavevectors": 4, "frequency_cm-1": 61, "speed_km_per_s": 7.4, "lifetime_ps": 44, "percent_of_heat": 7.2}, {"branch": 3, "at": "q = (1/7, 0, 1/5)", "equivalent_wavevectors": 8, "frequency_cm-1": 87, "speed_km_per_s": 7.3, "lifetime_ps": 21, "percent_of_heat": 5.8}, {"branch": 2, "at": "q = (0, 0, 1/5)", "equivalent_wavevectors": 2, "frequency_cm-1": 35, "speed_km_per_s": 4.2, "lifetime_ps": 160, "percent_of_heat": 4.3}, {"branch": 1, "at": "q = (0, 0, 1/5)", "equivalent_wavevectors": 2, "frequency_cm-1": 34, "speed_km_per_s": 4.2, "lifetime_ps": 150, "percent_of_heat": 3.9}, {"branch": 2, "at": "q = (1/7, 1/7, 1/5)", "equivalent_wavevectors": 8, "frequency_cm-1": 60, "speed_km_per_s": 4.1, "lifetime_ps": 47, "percent_of_heat": 3.7}, {"branch": 1, "at": "q = (1/7, 1/7, 0)", "equivalent_wavevectors": 4, "frequency_cm-1": 49, "speed_km_per_s": 4.2, "lifetime_ps": 74, "percent_of_heat": 3.3}, {"branch": 2, "at": "q = (1/7, 1/7, 0)", "equivalent_wavevectors": 4, "frequency_cm-1": 50, "speed_km_per_s": 4.1, "lifetime_ps": 74, "percent_of_heat": 3.2}], "heat_capacity_weighted_anharmonic_linewidth_percent_of_frequency": 2.3, "cubic_forces_at_classical_thermal_displacements_percent_of_harmonic": 21, "four_phonon_percent_of_heat_carrying_phonons_scattering": 7, "tunnelling_percent_of_conductivity": 6}, "ground_state": {"method": "r²SCAN+U", "program": "dft", "energy_above_hull_meV_per_atom": 0, "magnetic_order": "antiferromagnetic"}, "notes_on_the_results": {"notes": ["The conductivity would be 7% higher without four-phonon scattering, and unchanged in the relaxation-time approximation.", "Our own correction for the longest sound waves, which phono3py's mesh samples poorly, gives 19% of the conductivity.", "Tunnelling isn't calculated again for the mean values without four-phonon scattering, with one isotope of each element and in grains, but is held at 0.86 W/(m K).", "By the fitted force constants, the lowest optical mode at Γ is 132 cm⁻¹, moving the atoms mostly perpendicular to c, with 81% of its kinetic energy on Ga (41% on Ga1 and 39% on Ga2) and 13% on O; and the lowest mode of the waves that double the cell, at Z, is 82 cm⁻¹, moving the atoms mostly perpendicular to c, with 58% of its kinetic energy on Ga (30% on Ga1 and 28% on Ga2), 21% on O (11% on O1 and 10% on O2) and 20% on Ni.", "A separate calculation of its harmonic spectrum, by frozen waves, found no imaginary mode at its own wavevectors."]}, "run_times": {"this_property": ["Drawing of randomly displaced supercells: 3 s on 4 vCPUs (AMD EPYC).", "r²SCAN+U single point, 30 runs (spin-polarised): from 33 s (168 atoms, 2 k-points) to 4.1 min (280 atoms, 4 k-points) on 16 vCPUs, summing to 44 min.", "PBEsol+U single point (56 atoms, 3×3×3 k-mesh, spin-polarised): 42 s on 4 vCPUs (AMD EPYC).", "PBEsol+U single point (56 atoms, 5×5×5 k-mesh, spin-polarised): 54 s on 16 vCPUs (AMD EPYC).", "PBEsol+U relaxation (56 atoms, 3×3×3 k-mesh, spin-polarised, 5 steps): 29 s on 16 vCPUs (AMD EPYC).", "PBEsol+U single point with band energies, 4 runs (56 atoms, 5×5×5 k-mesh, spin-polarised): from 53 s (bands at 4 k-points) to 2.0 min (bands at 52 k-points) on 16 vCPUs (AMD EPYC), summing to 5.7 min.", "PBEsol+U DFPT permittivity and Born charges with their ground state (56 atoms, 36 k-points, 4×4×4 k-mesh for the field's response in a reduced basis, spin-polarised): 17 min on 32 vCPUs (AMD EPYC).", "phono3py and FourPhonon, phonon Boltzmann transport with three-phonon scattering and randomly sampled four-phonon processes, after a fit of force constants to given forces (28 atoms, 245 three-phonon q-points): 5.6 min on 16 vCPUs (AMD EPYC).", "Together these used 24 vCPU-hours."]}}